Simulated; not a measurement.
{"formula": "RbSmO2", "space_group": "R-3m", "property": "point defect", "of": {"defect": "Rb vacancy"}, "method": {"name": "HSE06 supercell at one k-point, with the atoms held where r²SCAN left them after a search in PBEsol, and corrected for its size", "program": "VASP 6.6.1, with our DFT code for the band gap and the permittivities, and pydefect 0.10.1 for the correction", "known_error": "This sort of defect wasn't checked systematically, but donors' levels deeper than 0.1 eV were 0.3 eV from measured ones on average, and anion vacancies' 0.5 eV; it binds localised holes less deeply than our study in r²SCAN, by up to 2 eV in the widest gaps."}, "notes": ["Charges from +1 to −1 were calculated, in a supercell of 48 atoms whose images lie 9.9 Å apart. There, at one mean-value k-point, away from Γ, VASP relaxed five defect structures with PBEsol, and then, with r²SCAN, the best at each charge that the defect held. A relaxation stops, often at its first step in the second functional, once it is predicted to gain under 4 meV more in the first or 8 meV in the second, and that gain is counted. One that runs out of steps may have up to 50 meV left. The size correction (after Kumagai and Oba) uses a static permittivity of 10.3 to 19.0 by axis.", "The remaining notes are on the crystal's structure and ground state.", "Sm is calculated as trivalent, with its 4f electrons held in the core, so their moment and levels are left out. Its PAW file is pslibrary's, regenerated with an added f projector that was set by agreement with VASP.", "Sm's empty 4f level may really lie below the conduction band, and narrow the gap.", "The gap in r²SCAN is usually too narrow, unless a real 4f level lies inside it."], "caution": "Some of these results are doubtful; see the notes after them.", "structure": {"cell": {"a": 3.582, "c": 19.619}, "sites": [["Rb", "3a", 0, 0, 0], ["Sm", "3b", 0, 0, 0.5], ["O", "6c", 0, 0, 0.2267]], "relaxed_in": "r²SCAN", "starting_structure": "a measured one from the Crystallography Open Database"}, "values": {"host_band_gap_eV": 4.93, "stable_charges": [0, -1], "further_charges_may_be_stable": true, "transition_levels": [{"charges": "0/-1", "above_valence_band_eV": null, "below_conduction_band_eV": null}]}, "ground_state": {"method": "r²SCAN", "program": "our DFT code", "energy_above_hull_meV_per_atom": 0, "magnetic_order_without_4f_moments": "none"}, "notes_on_the_results": {"notes": ["VASP then ran HSE06 on two of the defect's structures and on the perfect cell, with the atoms held. Those are the states that were stable in r²SCAN or might become so, and the hybrid hasn't tested any other charge. The valence-band top is the perfect cell's highest level, moved by r²SCAN's step from its k-point to the true top, and the gap of 4.9 eV is HSE06's by our DFT code. The 4f electrons of Sm are held in the core, so any band edge, level or trapping that they would bring is left out.", "As the Fermi level rises through the gap, the defect's charge goes from 0 to −1. (0/−1) isn't settled: at a charge of 0, the study in r²SCAN, with self-interaction taken out, traps its hole, and the hybrid binds it less than that study does, and by under 0.6 eV if at all, on a structure from that study. It isn't known whether the defect can turn positive.", "Counting from the valence-band top, the study from r²SCAN's energies, in the same gap, has (0/−1) at 0.83 eV. That study's energy at a charge of 0 isn't plain r²SCAN's, whose self-interaction tends to spread a carrier. The trapped hole's energy is taken from its orbital, as calculated in the same structure without that carrier.", "At a charge of −1, its 6 nearest O (at first 2.94 Å away) move about 0.1 Å outwards, and its 6 nearest Rb (at first 3.58 Å away) move about 0.15 Å inwards.", "With self-interaction taken out, the study in r²SCAN traps a hole 0.83 eV from the valence-band top, at a charge of 0. Methods can differ by half an eV or more on such a carrier, even on one structure.", "These further numbers aren't settled. A state at a charge of 0 isn't counted, since a carrier is bound less than in r²SCAN with its self-interaction taken out. If it is counted, then by HSE06's own states, at 0 and −1, (0/−1) lies 0.50 eV above the valence-band top.", "No starting structure put a second hole into the first one's distortion, so a state with two may lie lower than any here, which would deepen its level or add one.", "HSE06 often makes so wide a gap too narrow, by a few tenths of an eV or, in the widest, by over 2 eV, so levels may lie further from one edge or both than is given, and one just inside the true gap may be missed.", "Another form of this crystal is 1 meV per atom lower, so this one may be unstable to a distortion that this supercell can't hold."]}, "run_times": {"this_property": ["Our DFT code, r²SCAN single point (4 atoms, 196 k-points): 5 s on 4 vCPUs (Intel Xeon).", "Our DFT code, HSE06 single point with band energies (4 atoms, 81 k-points, bands at 3 k-points): 22 s on 16 vCPUs (Intel Xeon).", "Our DFT code, r²SCAN single point with band energies (4 atoms, 256 k-points, bands at 4 k-points): 4 s on 4 vCPUs (Intel Xeon).", "Our DFT code, r²SCAN DFPT Γ-point phonons, permittivity and Born charges with their ground state (4 atoms, 196 k-points, 256-point k-mesh for the field's response in a reduced basis, 672-point k-mesh for the sum of the electric susceptibility): 3.6 min on 4 vCPUs (Intel Xeon).", "pydefect, finite-size charge corrections, 8 runs: 2 s each on 4 vCPUs (Intel Xeon), summing to 16 s.", "Its runs, timed or not, include those on the perfect crystal, and the semilocal search for the defect's structures."]}}